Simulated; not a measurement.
{"formula": "Ba3HfF10", "space_group": "Cmcm", "property": "electric field gradients and quadrupole couplings", "method": {"name": "r²SCAN", "program": "dft", "known_error": "In our tests on 74 crystals, 83 quadrupole couplings of various elements lay typically 10% from the measured ones, and within 25% four times in five, though small ones can be far off."}, "notes": ["The gradients are for atoms at rest. Vzz is the tensor's principal value of largest size. A coupling is the size of eQVzz/h, for the isotope's tabulated quadrupole moment Q (Stone, IAEA, INDC(NDS)-0833, 2021). A site's number counts its element's sites in the structure's order.", "Spin–orbit coupling is left out, which can move the gradients at and beside Hf. In our tests it moved some heavy elements' by next to nothing, and Bi's in Bi₂Se₃ by over half.", "The remaining notes are on the crystal's structure and ground state.", "The gap of a halide in r²SCAN is typically 25 to 35% too narrow, by our tests."], "values": {"sites": {"Ba1": {"Vzz_1e21_V_per_m2": -5.59, "asymmetry": 0.58, "Vzz_axis": "along c", "isotope": "137Ba", "quadrupole_coupling_size_MHz": 31.9, "highest_NQR_line_MHz": 16.8}, "Ba2": {"Vzz_1e21_V_per_m2": -7.92, "asymmetry": 0.12, "Vzz_axis": "along a", "isotope": "137Ba", "quadrupole_coupling_size_MHz": 45.2, "highest_NQR_line_MHz": 22.6}, "Hf": {"Vzz_1e21_V_per_m2": 18.5, "asymmetry": 0.72, "isotope": "177Hf", "quadrupole_coupling_size_MHz": 1511, "highest_NQR_line_MHz": 306}, "F1": {"Vzz_1e21_V_per_m2": -0.77, "asymmetry": 0.7}, "F2": {"Vzz_1e21_V_per_m2": 4.83, "asymmetry": 0.21}, "F3": {"Vzz_1e21_V_per_m2": 5.19, "asymmetry": 0.14}, "F4": {"Vzz_1e21_V_per_m2": 4.7, "asymmetry": 0.45}}}, "structure": {"cell": {"a": 10.964, "b": 13.302, "c": 6.084}, "sites": [["Ba", "4c", 0, 0.1117, 0.25], ["Ba", "8g", 0.2133, 0.3884, 0.25], ["Hf", "4c", 0, 0.68, 0.25], ["F", "8e", 0.1387, 0, 0], ["F", "8f", 0, 0.3976, 0.0394], ["F", "8g", 0.1621, 0.5961, 0.25], ["F", "16h", 0.1165, 0.2315, 0.5412]], "relaxed_in": "r²SCAN", "starting_structure": "a guess, made by putting other elements into another crystal's structure, and relaxing or resizing it with learned potentials"}, "ground_state": {"method": "r²SCAN", "program": "dft", "energy_above_hull_meV_per_atom": 4, "magnetic_order": "none"}, "run_times": {"this_property": ["r²SCAN single point with electric field gradients (28 atoms, 90 k-points): 11 s on 16 vCPUs (AMD EPYC)."]}}